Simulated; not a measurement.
{"formula": "K3LaBi2S6", "space_group": "C2/m", "property": "Bader charges", "method": {"name": "r²SCAN+rVV10, with Bader's analysis of the density", "program": "our DFT code", "known_error": "In our tests on over 100 crystals, our DFT code's and VASP's mean charges of an element differed by 0.01 e in the median, and by about 0.3 e at most, in perchlorates, where our DFT code's match a calculation with all the electrons."}, "notes": ["A Bader charge is not an oxidation state: in a salt it's usually smaller, and in an alloy it also counts how the atoms share the space.", "Our own script averages the atoms' charges, and gives any maximum of the density on a bond between two like atoms of a non-metal or metalloid to those atoms.", "The values leave out spin–orbit coupling.", "The remaining notes are on the crystal's structure and ground state.", "Without spin–orbit coupling, the gap in r²SCAN+rVV10 of a compound of Pb, Bi or Po can be far wider than the real one, as it is in PbTe and Bi₂Te₃.", "With spin–orbit coupling a gap in r²SCAN+rVV10 is usually too narrow, so it needn't be nearer the real one than the gap without."], "values": {"mean_charges_e": {"K": 0.81, "La": 1.92, "Bi": 1.38, "S": -1.18}, "mean_basin_volumes_Å3": {"K": 21.0, "La": 21.3, "Bi": 22.3, "S": 33.3}}, "structure": {"cell": {"a": 7.21, "b": 12.488, "c": 7.691, "beta": 108.22}, "sites": [["K", "2a", 0, 0, 0], ["K", "4g", 0, 0.3327, 0], ["La", "2d", 0, 0.5, 0.5], ["Bi", "4h", 0, 0.1667, 0.5], ["S", "4i", 0.2328, 0, 0.7137], ["S", "8j", 0.2403, 0.3307, 0.7132]], "relaxed_in": "r²SCAN+rVV10", "starting_structure": "a calculated one from the Alexandria database"}, "ground_state": {"method": "r²SCAN+rVV10", "program": "our DFT code", "energy_above_hull_meV_per_atom": 0, "magnetic_order": "none"}, "run_times": {"this_property": ["Our DFT code, r²SCAN+rVV10 single point with Bader charges (12 atoms, 5×5×5 k-mesh): 11 s on 16 vCPUs (AMD EPYC)."]}}